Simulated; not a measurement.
{"formula": "Pt2CuGa", "space_group": "Cmmm", "property": "relaxed structure and formation energy", "method": {"name": "r²SCAN", "program": "our DFT code", "known_error": "On alloys and other crystals with few anions or none in our tests, it missed measured formation enthalpies by 0.05 eV per atom and volumes by 1.5% on average. Its competing phases and elements may have used any of our builds. Put on one zero, their energies agreed within 0.13 meV per atom in nine of ten, but about one magnetic run in fifty ended in another state."}, "notes": ["A learned potential took the relaxation's first steps, and DFT finished it. No distortion of lower symmetry was looked for, except any that an order of spins or orbitals brings, so the crystal may be unstable against one.", "The values with spin–orbit coupling rest on a further run, with no atom moved. All the others leave it out. In our tests on six compounds, our DFT code and VASP differed by 0.01 eV per atom on average in the coupling's effect on the formation energy.", "The hull is built from a list of measured and predicted phases of these elements, in the same method. Most of those were relaxed by a learned potential and then loosely by DFT, which in a few left the potential's cell as it was.", "In our tests the cohesive energies of 22 transition metals missed by 0.4 eV per atom on average, and a compound carries its elements' errors in proportion.", "The states at the Fermi level are averaged over about 0.1 eV.", "The formation energy is relative to fcc Pt, fcc Cu and α-Ga."], "values": {"formation_energy_eV_per_atom": -0.478, "energy_above_hull_meV_per_atom": 42, "cohesive_energy_eV_per_atom": 5.0, "band_gap_eV": 0.0, "states_at_fermi_level_per_eV_per_atom": 0.29, "unenhanced_sommerfeld_coefficient_mJ_per_K2_per_mol_of_atoms": 0.69, "density_g_per_cm3": 15.54, "volume_Å3_per_atom": 13.98, "magnetic_order": "none", "formation_energy_with_spin_orbit_eV_per_atom": -0.449, "band_gap_with_spin_orbit_eV": 0.0, "states_at_fermi_level_with_spin_orbit_per_eV_per_atom": 0.3, "dimensions_of_bonding": 3, "is_polar": false, "nearest_neighbours_Å": {"Pt–Cu": 2.66, "Pt–Ga": 2.66}, "neighbours": {"Pt": "4 Ga at 2.66 Å, 4 Cu at 2.66 Å and 4 Pt (2 at 2.81 and 2 at 2.84 Å) [cuboctahedron]", "Cu": "8 Pt at 2.66 Å, 2 Ga at 2.81 Å and 2 Cu at 2.84 Å [cuboctahedron]", "Ga": "8 Pt at 2.66 Å, 2 Cu at 2.81 Å and 2 Ga at 2.84 Å [cuboctahedron]"}, "lowest_mixture_of_other_formulas": [{"formula": "Pt3Cu2Ga", "space_group": "C2/m", "share_of_atoms": 0.75, "formation_energy_eV_per_atom": -0.419, "structure_is_from": "our own calculations"}, {"formula": "PtGa", "space_group": "P6_3/mmc", "share_of_atoms": 0.25, "formation_energy_eV_per_atom": -0.708, "structure_is_from": "Alexandria"}], "energy_above_that_mixture_meV_per_atom": 13}, "structure": {"cell": {"a": 5.617, "b": 7.009, "c": 2.84}, "sites": [["Pt", "4e", 0.25, 0.25, 0], ["Cu", "2c", 0.5, 0, 0.5], ["Ga", "2d", 0, 0, 0.5]], "relaxed_in": "r²SCAN", "before_relaxation": {"source": "a calculated one from the Open Quantum Materials Database", "space_group": "Cmmm", "cell": {"a": 5.658, "b": 7.104, "c": 2.864}, "sites": [["Pt", "4e", 0.25, 0.25, 0], ["Cu", "2c", 0.5, 0, 0.5], ["Ga", "2d", 0, 0, 0.5]]}}, "notes_on_the_results": {"notes": ["The crystal lies 42 meV per atom above another structure of this formula, one from OQMD in space group I4/mmm. That structure has a formation energy of −0.521 eV per atom and 13.9 Å³ per atom, and is listed with 4 atoms in its primitive cell. On its own mesh of k-points, that structure's gap is zero in r²SCAN.", "No lower state came from starting with parallel spins."]}, "run_times": {"relaxation_and_ground_state": ["The learned potential PET-MAD, first guess at the structure, which DFT may not use (4 atoms): 11 s on 4 vCPUs (AMD EPYC).", "Our DFT code, r²SCAN single point, 4 runs (4 atoms): from 6 s (576 k-points, light settings) to 10 s (576 k-points, spin-polarised, light settings) on 4 vCPUs (Intel Xeon), summing to 33 s.", "Our DFT code, r²SCAN relaxation (4 atoms, 686 k-points, 5 steps): 18 s on 4 vCPUs (Intel Xeon).", "Our DFT code, r²SCAN relaxation (4 atoms, 3,744 k-points, 5 steps): 11 s on 16 vCPUs (Intel Xeon).", "Our DFT code, r²SCAN single point with band energies (4 atoms, 784 k-points, bands at 580 k-points): 17 s on 4 vCPUs (Intel Xeon).", "Our DFT code, r²SCAN single point with density of states (4 atoms, 2,662 k-points): 36 s on 4 vCPUs (Intel Xeon).", "Our DFT code, r²SCAN+SOC single point with density of states (4 atoms, 2,662 k-points): 35 s on 16 vCPUs (Intel Xeon).", "Together these used 20 vCPU-minutes."]}}